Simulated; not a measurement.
{"formula": "TiMnFeGe", "space_group": "F-43m", "property": "plasma frequency and Fermi velocity", "method": {"name": "r²SCAN", "program": "The DFT code and BoltzTraP2 26.3.1", "known_error": "In our tests on 28 metals, its plasma frequencies missed the measured ones by 13% in the median and were mostly too high, most of all in the magnets Fe and FeSn, at 1.7 and 2.6 times the measured."}, "notes": ["BoltzTraP2 interpolated the bands from 328 irreducible k-points. The sums over the Fermi surface are at 300 K, without spin–orbit coupling. The plasma frequency is Drude's, unscreened. All electrons are taken to have one mean free path λ, which isn't calculated. Correlations that make electrons heavier are left out.", "These are the figures of the magnetic order that is given, and can change much with that order.", "The remaining notes are on the crystal's structure and ground state.", "r²SCAN puts the magnetic metals Cr, Fe and Co too low in energy beside many of their compounds, so one that has been made can seem unstable, most of all where that element is among its competing phases.", "r²SCAN can give a metal moments that are too large, or that the real one lacks, and can choose the wrong order."], "structure": {"cell": {"a": 6.023}, "sites": [["Ti", "4a", 0, 0, 0], ["Mn", "4c", 0.25, 0.25, 0.25], ["Fe", "4d", 0.75, 0.75, 0.75], ["Ge", "4b", 0.5, 0.5, 0.5]], "relaxed_in": "r²SCAN", "starting_structure": "a calculated one from the Open Quantum Materials Database"}, "values": {"plasma_frequency_eV": 3.09, "rms_fermi_velocity_1e5_m_per_s": 3.21, "resistivity_times_mean_free_path_1e-16_ohm_m2": 17.8, "spin_polarisation_of_current_percent": 28}, "ground_state": {"method": "r²SCAN", "program": "dft", "energy_above_hull_meV_per_atom": 184, "magnetic_order": "ferrimagnetic"}, "notes_on_the_results": {"notes": ["The mean plasma frequency is 2.47 eV for the majority spin and 1.85 eV for the minority spin, which add in squares. In these sums the two spins have 0.19 and 0.29 states per eV and atom, with root-mean-square velocities of 4.04 and 2.50 × 10⁵ m/s. With one relaxation time, the current's spin polarisation is 28%, in favour of the majority spin."]}, "run_times": {"this_property": ["r²SCAN single point with band energies, 5 runs (4 atoms, 16×16×16 k-mesh, spin-polarised): from 20 s (bands at 145 k-points) to 44 s (bands at 320 k-points) on 4 vCPUs (AMD EPYC), summing to 2.5 min.", "BoltzTraP2, band interpolation and Boltzmann transport, 3 runs (4 atoms, 8 bands): from 7 s (56 irreducible k-points) to 9 s (328 irreducible k-points) on 4 vCPUs (AMD EPYC), summing to 24 s.", "Together these used 12 vCPU-minutes."]}}